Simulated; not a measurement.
{"film": "amorphous In–Ga–Zn oxide (In:Ga:Zn = 5:1:6)", "defect": "a proton", "series": "Protons in whole cells of amorphous In–Ga–Zn oxides, from film to film", "method": "Plane-wave PAW DFT in our DFT code, at the one k-point (¼, ¼, ¼) and at the film's own fixed lattice. r²SCAN found the structures, with the middle of a smooth cutoff at 330 eV in the searches and then at 540 eV. HSE06, DD-PBE0 and HISS are single points at those structures, at 510 eV. DD-PBE0 has 1/ε∞ = 0.256 of exact exchange, by the film's calculated ε∞, and HISS is a double range-separated hybrid. An even number of electrons was relaxed without spin, and then tested for a lower magnetic state in r²SCAN, but not in the hybrids. \"HSE06, relaxed\" has each structure converged again in HSE06. The search alone was at the k-point (½, ½, ½). A site is named by the metals about its O in the perfect film. The proton was relaxed from three starts on every O, and from more on the lower ones, with no anneal of the film. The hydride was relaxed in holes throughout the cell, and again about the lowest. A minimum or a hop wasn't kept if its atoms that move over 0.5 Å are 20 or more, and form a chain across the cell, and so join their own images. A glass can relax for good when it's disturbed. So at low or limiting minima the defect was undone and the film relaxed, and any gain of over 0.05 eV was added back there, and at each minimum that is nearer to that film than to the first. That test can miss a gain, so a low site may still owe some of its depth to one. It can also find a gain that a form hadn't taken, which puts that form too high. At −1, H was also searched throughout the cell as a hydroxyl beside two electrons that metals trap, mostly by drawing two metals together as the O between them made way. That search was at (¼, ¼, ¼), and passed over any form whose undoing left the glass itself lower. Each such form has its own correction for images. It had no hops, so how fast it arises is unknown. The table's energies are r²SCAN single points at 540 eV on the search's structures. An O's lowest minimum may also be one that the search for hops came upon, and the low sites were searched hardest. The cell's lowest were relaxed again at 540 eV. A linear fit of ours, of the hybrids' energies to interatomic distances, then picked any further minima of charge +1 that a hybrid might put under the lowest, and up to three of those were converged too. One was passed over if it lay in another relaxed film, or if its own or a neighbour's undoing showed a gain in r²SCAN, or by that fit one of over half its depth in a hybrid. No value is the fit's. A formation energy has the Fermi level at the same method's conduction edge, with the atoms at rest, counts O from ½O₂ and H from ½H₂, and has Kumagai and Oba's correction for a charge's images, as the mean over the cell's converged structures at that charge. The level is the Fermi level at which the lowest forms that were found at the two charges tie, wherever they lie in the cell. It's counted from that edge, so one in the gap is negative. Lengths, charges and harmonic wavenumbers are r²SCAN's. In, Ga and Zn count as bonded to O within 2.65, 2.35 and 2.5 Å, and to H within 2.45, 2.2 and 2.25. A bond to O is broken or made if it passes that by 0.15 Å on both sides.", "film's_making": "The film is modelled by 7 cubic, periodic and stoichiometric cells of 162 atoms, with no surface and no hydrogen of their own. A learned potential cooled each from a melt, at 10 K/ps from 1,900 to 700 K, at no pressure. 1 more of this film's cells was dropped for beginning to crystallise. r²SCAN relaxed the cells to zero pressure, though a cube keeps a shear stress of about 1 GPa, and aged them: it put a vacancy (neutral, and +2) or a proton at each O, or a hydride beside each metal atom, relaxed, undid that and relaxed again, and kept any form that was over 0.04 eV lower with no O–O or metal–metal bond. A wider search can still find lower ones. A sputtered or ALD film isn't made so, and its structure may differ.", "known_errors": "In six cells of different compositions, r²SCAN's search for the proton went on with more starts at every O and about 70% more hops, which lowered the lowest site in one, by 0.06 eV. An anneal by a learned potential, of 32 ps at up to 900 K, then led to a deeper site in two, by 0.12 and 0.18 eV (9 and 15% of the long-range barrier), or in all six, by up to 0.5, if changes that span the cell count. None of those cells was of lowered density. Some of a site's depth in a hybrid may be a gain of the film's that r²SCAN lacks. The remaining tests were of defects at single sites in such films. Forms in five compositions were relaxed again in cells eight times as large, in r²SCAN at the lower cutoff and with no new search. Some bare vacancies then gave their electrons to the band, and fell by 0.4 to 1.5 eV (30% of r²SCAN's gap or more), so the small cell can hold forms that a film wouldn't. They were all three neutral ones whose filled level lay within 0.3 eV of the conduction edge, three of 13 from there to 0.7, and seven of nine at +1 within 0.6, but none of 13 deeper forms. With electrons kept at the defect, 39 levels moved by 0.05 eV (root mean square; 4% of that gap), and 81 formation energies by 0.06, but 20 others, in which more than five atoms move over 0.5 Å, by 0.18 (15%). At the same structures, 16 r²SCAN levels differed in VASP by 0.04 eV, and 40 formation energies by 0.07 (root mean squares; 3 and 5% of the gap). From each method's conduction edge, 29 levels lay on average 0.57 eV higher in r²SCAN than in the RPA with G₀W₀'s edge, and 0.40 higher in HSE06 (19 and 14% of G₀W₀'s gap). DD-PBE0's and HISS's differed from the RPA's by 2 and 5% of it (root mean squares), though their gaps are 17% wider. Those tests were made before the hydroxyl was searched at −1. With about twice the starts its energy stayed within 0.05 eV at 17 of 24 sites, fell at six, by up to 0.3 eV (about 25% of r²SCAN's gap), and rose at one, by 0.4. A site then also starts from the whole cell's other minima, which lowered about one in eight, by a median of 0.3 eV and up to 1.2. Others may be missed by as much. In cells eight times as large, 20 forms with two electrons trapped beside one H were relaxed again too. Five of the nine whose filled level lay over r²SCAN's conduction edge or within 0.3 eV of it gave them to the band, but none of 11 deeper ones. With their electrons kept, their levels moved by 0.05 eV (root mean square; 3% of r²SCAN's gap). With the hydroxyl, 13 r²SCAN levels differed in VASP by 0.02 eV (2% of the gap), and 11 lay on average 0.57 eV over the RPA's, HSE06's 0.36 over, DD-PBE0's 0.04 under and HISS's 0.06 over (19, 12, 1 and 2% of G₀W₀'s gap). The correction for images puts its whole charge at the H, which by a model of two point charges lowers its level by about 0.02 eV.", "lab_check": "We found no measured thermodynamic level or formation energy of this defect in an amorphous film, so those and their trends with composition are unchecked. r²SCAN and HSE06 make H a shallow donor in crystalline ZnO, In₂O₃ and β-Ga₂O₃, as H or muonium is observed to be, while DD-PBE0 and HISS put its (+1/−1) level 0.3 eV under β-Ga₂O₃'s conduction edge. In dense amorphous InGaZnO₄ each method makes the lowest H⁺ stabler than the lowest H⁻ up to the conduction edge, in all eight cells, and in HSE06 no neutral atom was stable at any of 58 sites, as measured carriers and muons imply. A hydroxyl beside two trapped electrons, which was searched after that check, is stabler than the cell's lowest H⁺ at the edge in one of them in DD-PBE0 and HISS, and in none in r²SCAN or HSE06. With no bar set, H⁻'s filled level there (at the 50 or so sites where it stood out from the valence band) was on average 27% shallower in HSE06 than a measured state that grows with H but may be OH's, and 3 to 6% deeper in HISS and DD-PBE0. Five of hydrogen's harmonic wavenumbers in crystalline ZnO and In₂O₃ were 5.3% from measured ones in r²SCAN (root mean square, with the stretches' anharmonicity taken out), which just misses our bar of 5%. HSE06's gap of amorphous InGaZnO₄ is 21% under measured ones, and DD-PBE0's and HISS's are 8 to 9% over.", "cell": {"name": "cell 6", "atoms": "In30 Ga6 Zn36 O90", "side_Å": 12.75, "film's_density_g/cm³": 6.14, "defects_per_cm³": "5e+20"}, "table_in_r²SCAN": {"columns": "the O and its metals; and at its lowest minimum, H's distances to that O and to the next in Å, the furthest move of an atom of the film in Å, and the energy. Energies are in eV, over the table's lowest.", "rows": ["72 In2Ga 1.014 1.70 0.6 0.67", "73 In2Ga2 0.973 2.41 1.1 0.84", "74 In4 1.033 1.52 0.7 0.84", "75 In3Zn 0.973 2.34 0.8 0.48", "76 In3Ga 0.992 1.74 0.6 0.77", "77 Zn4 0.972 2.57 0.9 0.53", "78 InZn3 1.012 1.63 0.7 0.73", "79 InGaZn2 0.988 1.72 0.7 1.34", "80 In2GaZn 0.985 1.77 1.0 0.99", "81 In2GaZn 1.039 1.56 0.8 0.90", "82 InZn3 1.002 1.85 0.8 0.99", "83 In3 0.968 2.10 0.2 0.29", "84 In2Zn2 0.972 2.46 0.5 0.78", "85 InGaZn 1.004 1.75 0.7 0.07", "86 In2Zn 0.985 1.95 1.4 0.22", "87 In4 0.982 1.99 0.4 0.36", "88 InGaZn2 0.982 1.98 0.8 0.63", "89 In2Zn2 0.992 1.79 0.8 0.75", "90 InZn3 0.978 1.94 0.7 0.87", "91 In3Zn 1.021 1.59 0.9 0.47", "92 In2Ga 0.974 2.14 0.5 0.89", "93 In3Zn 0.978 1.93 0.3 0.76", "94 In2Zn2 0.979 1.89 1.0 0.02", "95 In2Zn2 0.972 2.31 1.5 0.50", "96 Zn4 0.976 2.17 0.5 0.60", "97 In2Zn2 0.991 1.78 1.3 0.55", "98 In3Zn 1.009 1.74 0.6 0.57", "99 In2Zn2 1.002 1.62 0.8 0.26", "100 In4 1.006 1.75 0.6 0.39", "101 Zn4 1.041 1.49 1.1 0.48", "102 In2Zn2 0.976 2.14 1.0 0.55", "103 InZn3 0.984 2.01 1.6 0.38", "104 In2Zn2 0.987 1.83 0.4 0.38", "105 InZn3 0.992 1.75 0.9 0.22", "106 GaZn2 0.970 2.49 0.9 0.45", "107 In4 1.021 1.53 0.7 0.19", "108 InZn3 1.019 1.62 0.6 0.95", "109 Zn4 0.975 2.45 0.8 0.63", "110 In2Zn2 0.991 1.80 0.5 0.16", "111 In4 0.976 2.18 0.8 0.58", "112 InGaZn2 0.972 1.99 0.5 0.38", "113 In4 0.995 1.79 0.5 0.79", "114 In3Zn 0.980 1.95 1.2 0.11", "115 InZn2 0.968 2.49 0.5 0.26", "116 GaZn3 1.006 1.72 0.6 0.69", "117 InZn3 0.994 1.76 0.7 0.17", "118 In3 0.974 2.43 0.8 0.13", "119 In2Zn2 1.001 1.65 0.8 0.01", "120 In2Zn2 0.977 2.05 0.6 0.04", "121 In3 0.977 2.18 0.5 0.31", "122 InZn3 0.984 1.88 1.4 0.29", "123 InZn3 1.019 1.56 0.4 0.51", "124 In2Zn 0.995 1.70 1.4 0.25", "125 GaZn2 0.970 2.61 0.2 0.38", "126 InZn3 0.976 2.01 0.8 0.91", "127 In3Zn 1.007 1.53 1.1 0.57", "128 In2GaZn 1.034 1.60 0.6 1.06", "129 In2GaZn 1.000 1.78 0.8 1.45", "130 InZn2 0.974 2.39 0.9 0.38", "131 In3Zn 1.004 1.68 0.9 0.66", "132 InGaZn2 0.974 2.40 0.6 0.87", "133 In3 0.971 2.31 0.8 0.11", "134 GaZn2 1.000 1.76 0.7 0.28", "135 In2Zn2 0.969 2.39 0.9 0.97", "136 In4 1.013 1.62 0.5 0.65", "137 In3Zn 0.985 1.79 0.5 0.65", "138 In2Zn2 0.975 2.19 0.5 0.35", "139 In2Zn 0.970 2.67 0.2 0.55", "140 GaZn2 1.034 1.62 1.2 0.48", "141 In2Zn2 0.975 2.26 1.1 0.25", "142 In3 0.985 1.80 0.6 0.31", "143 InZn2 0.977 2.14 0.6 0.12", "144 In3Ga 0.989 1.92 0.8 0.75", "145 Zn4 0.979 1.93 1.2 0.49", "146 GaZn2 0.971 2.61 0.3 0.67", "147 In3Zn 0.968 2.46 1.4 0.32", "148 In3 0.992 1.85 0.5 0.00", "149 InGaZn2 1.042 1.51 1.0 0.25", "150 In2Zn2 0.979 1.94 1.6 0.40", "151 In2Zn3 1.041 1.52 0.6 0.77", "152 InGaZn 0.971 2.34 0.5 0.59", "153 In2Zn2 1.016 1.59 0.6 0.48", "154 InZn2 0.987 1.75 0.6 0.25", "155 In2Zn2 0.988 1.84 1.4 0.44", "156 InZn3 1.027 1.59 0.6 0.70", "157 Zn4 0.979 2.24 1.3 0.65", "158 In2Zn2 0.992 1.74 0.7 0.92", "160 In2Zn2 0.971 2.24 0.8 0.75", "161 InGaZn 0.971 2.05 1.1 0.27"], "mean_eV": 0.52, "standard_deviation_eV": 0.3, "mean_by_metals_eV": {"In3": "0.19 at 6 sites", "InZn2": "0.25 at 4 sites", "InGaZn": "0.31 at 3 sites", "In2Zn": "0.34 at 3 sites", "GaZn2": "0.45 at 5 sites", "In2Zn2": "0.45 at 19 sites", "In3Zn": "0.51 at 9 sites", "In4": "0.54 at 7 sites", "Zn4": "0.56 at 6 sites", "InZn3": "0.61 at 11 sites", "InGaZn2": "0.69 at 5 sites", "In2GaZn": "1.10 at 4 sites"}}, "O_on_which_no_minimum_was_kept": {"InGaZn": 1}, "cell's_gap_eV": {"r²SCAN": 1.11, "HSE06": 2.22, "DD-PBE0": 2.97, "HISS": 3.1, "HSE06, relaxed": 2.29}, "lowest_at_charge_+1": [{"site": "O 148 (In3)", "its_metals_in_the_perfect_film_(and_how_many_O_each_has)": "In at 2.03 Å (5 O), In at 2.05 Å (5 O), In at 2.24 Å (6 O)", "hydrogen_is": "a hydroxyl", "hydrogen": [{"nearest_O_Å": 0.992, "next_O_Å": 1.85, "between_those_O_Å": 2.81, "nearest_O's_metals": "In at 2.12 Å (5 O), In at 2.14 Å (5 O), In at 2.63 Å (6 O)", "Bader_charge_e": 0.64}], "H's_wavenumbers_cm⁻¹": [3225, 996, 853], "film's_change": {"furthest_move": "O by 0.51 Å", "move_over_0.5_Å": "1 O"}, "atoms_within_3.5_Å_xyz": "H 0.00 0.00 0.00; O 0.46 -0.32 -0.82; O -1.14 0.89 1.15; Ga -0.31 2.48 0.84; In 0.17 0.99 -2.46; O -0.76 -2.54 0.77; In 2.44 -1.11 -0.95; O -2.65 -0.77 -0.83; In -1.12 -2.37 -1.24; O -0.09 2.71 -1.03; O 1.29 2.36 1.74; Zn -1.38 0.01 2.95; In -3.16 0.76 0.59", "formation_energy_eV": {"r²SCAN": -1.13, "HSE06": -0.93, "DD-PBE0": -0.61, "HISS": -0.59, "HSE06, relaxed": -0.88}}, {"site": "O 119 (In2Zn2)", "its_metals_in_the_perfect_film_(and_how_many_O_each_has)": "Zn at 2.00 Å (4 O), Zn at 2.00 Å (5 O), In at 2.11 Å (5 O), In at 2.52 Å (6 O)", "hydrogen_is": "a hydroxyl", "hydrogen": [{"nearest_O_Å": 1.001, "next_O_Å": 1.65, "between_those_O_Å": 2.64, "nearest_O's_metals": "Zn at 2.07 Å (4 O), Zn at 2.16 Å (5 O), In at 2.23 Å (6 O)", "Bader_charge_e": 0.61}], "H's_wavenumbers_cm⁻¹": [3021, 1193, 1031], "film's_change": {"furthest_move": "O by 0.78 Å", "move_over_0.5_Å": "2 O and 1 In", "bonds_broken": "1 In–O", "bonds_made": "1 In–O and 1 Zn–O"}, "atoms_within_3.5_Å_xyz": "H 0.00 0.00 0.00; O 0.58 -0.47 -0.66; O -1.04 0.55 1.15; Zn 2.40 0.10 0.15; Zn -0.75 -0.31 -2.36; In -0.16 -2.54 -0.28; Ga -2.48 0.87 0.10; Zn 0.16 1.96 1.79; O 1.78 1.93 0.68; O -1.86 -1.79 -1.21; O -2.24 0.98 -1.69; O -1.59 -2.54 1.54; In -1.86 -0.69 2.75; O 2.84 -1.37 1.43", "formation_energy_eV": {"r²SCAN": -1.12, "HSE06": -1.05, "DD-PBE0": -0.72, "HISS": -0.75, "HSE06, relaxed": -1.01}}, {"site": "O 94 (In2Zn2)", "its_metals_in_the_perfect_film_(and_how_many_O_each_has)": "Zn at 1.93 Å (4 O), Zn at 2.15 Å (4 O), In at 2.17 Å (5 O), In at 2.24 Å (5 O)", "hydrogen_is": "a hydroxyl", "hydrogen": [{"nearest_O_Å": 0.98, "next_O_Å": 1.89, "between_those_O_Å": 2.75, "nearest_O's_metals": "Zn at 1.98 Å (4 O), Zn at 2.12 Å (4 O), In at 2.25 Å (5 O)", "Bader_charge_e": 0.6}], "H's_wavenumbers_cm⁻¹": [3439, 1037, 747], "film's_change": {"furthest_move": "Zn by 1.01 Å", "move_over_0.5_Å": "1 Zn, 1 In and 1 O", "bonds_broken": "1 In–O and 2 Zn–O", "bonds_made": "2 In–O and 1 Zn–O"}, "atoms_within_3.5_Å_xyz": "H 0.00 0.00 0.00; O 0.66 -0.66 0.31; O -1.80 0.32 -0.44; In -0.64 -1.59 1.90; In -0.53 0.65 -2.47; O -0.53 -1.47 -2.09; Zn 1.98 -0.27 1.73; Zn 1.10 -2.15 -1.14; Zn -2.19 -1.48 -0.99; Ga -2.77 1.17 0.86; O -1.76 0.04 2.63; O -0.30 2.63 -1.76; O 1.26 1.42 2.57; O -1.91 -2.58 0.60; O 1.58 0.50 -2.97; O -1.72 2.53 1.63; O 1.37 -2.11 2.40", "formation_energy_eV": {"r²SCAN": -1.11, "HSE06": -0.85, "DD-PBE0": -0.53, "HISS": -0.52, "HSE06, relaxed": -0.8}}], "lowest_H⁻_at_charge_−1,_from_162_starts": [{"hydrogen_is": "H on metal", "hydrogen": [{"nearest_O_Å": 2.574, "its_metals": "Zn at 1.67 Å (3 O), In at 1.87 Å (4 O), Zn at 2.23 Å (4 O)", "Bader_charge_e": -0.45}], "H's_wavenumbers_cm⁻¹": [1634, 975, 447], "film's_change": {"furthest_move": "O by 0.89 Å", "move_over_0.5_Å": "2 O", "bonds_broken": "1 In–O and 1 Zn–O", "bonds_made": "1 In–O"}, "atoms_within_3.5_Å_xyz": "H 0.00 0.00 0.00; Zn 0.63 -0.89 1.27; In -0.60 -0.52 -1.69; Zn -1.52 1.59 0.37; O 0.14 2.36 1.01; O -1.76 1.23 -1.51; O -0.41 0.01 2.62; O 1.07 -1.81 -1.70; O 2.34 -0.03 1.65; O 0.39 -2.81 1.26; O -2.19 -1.92 -1.07; Zn -2.24 -0.27 2.44; O -3.21 0.59 0.89; In 1.67 1.85 2.44", "formation_energy_eV": {"r²SCAN": 1.0, "HSE06": 0.85, "DD-PBE0": 0.52, "HISS": 0.41, "HSE06, relaxed": 0.81}}, {"hydrogen_is": "H on metal", "hydrogen": [{"nearest_O_Å": 2.62, "its_metals": "Zn at 1.70 Å (4 O), In at 1.97 Å (5 O)", "Bader_charge_e": -0.45}], "H's_wavenumbers_cm⁻¹": [1422, 877, 627], "film's_change": {"furthest_move": "O by 0.47 Å"}, "atoms_within_3.5_Å_xyz": "H 0.00 0.00 0.00; Zn 0.08 -0.06 1.70; In 0.30 -1.42 -1.34; O -1.59 -1.15 1.73; O 0.24 2.21 1.62; O 0.22 0.22 -2.74; O 2.30 -1.44 -0.72; O 2.25 1.65 -0.98; O 1.66 -1.04 2.26; O -1.71 2.13 -1.23; O 0.34 -3.11 0.30; In 0.41 2.22 -2.20; Zn 2.06 2.22 0.91; O -1.58 -2.25 -1.61; Zn 2.07 -2.43 0.97; In -1.35 3.01 0.61; Ga 3.27 -0.02 -1.21", "formation_energy_eV": {"r²SCAN": 1.21, "HSE06": 1.09, "DD-PBE0": 0.76, "HISS": 0.74, "HSE06, relaxed": 1.04}}], "level_(+1/−1)_with_H⁻_alone_at_−1,_from_the_conduction_edge_eV": {"r²SCAN": 1.06, "HSE06": 0.95, "DD-PBE0": 0.62, "HISS": 0.58, "HSE06, relaxed": 0.91}, "methods_agree_on_its_sign": true, "lowest_hydroxyls_beside_two_trapped_electrons_at_charge_−1,_from_405_starts": [{"hydrogen_is": "a hydroxyl", "hydrogen": [{"nearest_O_Å": 0.969, "next_O_Å": 2.51, "between_those_O_Å": 3.22, "nearest_O's_metals": "In at 2.24 Å (6 O), In at 2.25 Å (5 O), In at 2.43 Å (6 O)", "Bader_charge_e": 0.55}], "trapped_electrons": {"of_the_highest_filled_level": "In with 3 O has 20% (and gains 0.72 e), Zn with 3 O has 16% (and gains 0.31 e)", "closest_of_those_metals": "In–Zn at 2.62 Å, against 3.09 in the perfect film"}, "H's_wavenumbers_cm⁻¹": [3641, 802, 646], "film's_change": {"furthest_move": "O by 1.73 Å", "move_over_0.5_Å": "4 O and 1 In", "bonds_broken": "3 In–O and 1 Zn–O", "bonds_made": "6 In–O and 2 Zn–O"}, "atoms_within_3.5_Å_xyz": "H 0.00 0.00 0.00; O -0.64 -0.35 0.64; In 0.84 2.17 0.69; O 2.38 0.73 0.33; O 1.18 -0.26 -2.32; Zn -0.94 2.19 -1.23; In -2.66 -0.39 -0.34; O -1.36 -1.93 -1.43; In -0.46 -2.75 0.28; In 0.07 -0.47 2.77; In 2.59 -0.97 -0.87; O -2.04 0.71 -1.97; O 0.49 -2.38 2.06; O 0.45 1.61 2.74; O 1.67 -2.84 -0.56; In -0.95 -0.76 -3.17", "formation_energy_eV": {"r²SCAN": 0.65, "HSE06": 0.45, "DD-PBE0": 0.13, "HISS": 0.2, "HSE06, relaxed": 0.38}, "notes": ["Here, in r²SCAN, the highest filled level lies over the conduction edge or within 0.3 eV of it, so in a larger cell the band may take its electrons.", "The film doesn't go back once this form is undone, but in r²SCAN stays 0.28 eV over where it began, which could hide a gain of its own."]}, {"hydrogen_is": "a hydroxyl", "hydrogen": [{"nearest_O_Å": 0.972, "next_O_Å": 2.01, "between_those_O_Å": 2.83, "nearest_O's_metals": "Zn at 1.95 Å (4 O), Zn at 2.08 Å (3 O), In at 2.21 Å (5 O)", "Bader_charge_e": 0.58}], "trapped_electrons": {"of_the_highest_filled_level": "In with 4 O has 17% (and gains 0.57 e), Zn with 3 O has 16% (and gains 0.35 e)", "closest_of_those_metals": "In–Zn at 2.69 Å, against 3.36 in the perfect film"}, "H's_wavenumbers_cm⁻¹": [3601, 977, 727], "film's_change": {"furthest_move": "O by 1.08 Å", "move_over_0.5_Å": "3 O and 2 In", "bonds_broken": "2 In–O and 1 Zn–O", "bonds_made": "5 In–O and 1 Zn–O"}, "atoms_within_3.5_Å_xyz": "H 0.00 0.00 0.00; O -0.16 -0.95 0.08; O 0.52 1.38 -1.37; O 1.34 0.44 1.87; Zn -2.09 -1.20 0.01; Zn 0.98 -1.61 -1.52; Zn -1.17 0.72 -2.18; In 2.36 1.09 0.02; In 0.53 -1.51 2.11; O 2.67 -0.86 -0.92; O -2.85 0.02 1.29; In -0.49 3.15 -0.24; O -1.24 2.41 1.71; O -2.83 -0.30 -1.61; O -2.10 2.34 -1.33; O 1.54 2.99 0.60", "formation_energy_eV": {"r²SCAN": 0.78, "HSE06": 0.56, "DD-PBE0": 0.25, "HISS": 0.29, "HSE06, relaxed": 0.52}, "notes": ["Here, in r²SCAN, the highest filled level lies over the conduction edge or within 0.3 eV of it, so in a larger cell the band may take its electrons."]}, {"hydrogen_is": "a hydroxyl", "hydrogen": [{"nearest_O_Å": 0.967, "next_O_Å": 2.48, "between_those_O_Å": 2.91, "nearest_O's_metals": "Zn at 1.94 Å (4 O), In at 2.23 Å (6 O)", "Bader_charge_e": 0.54}], "trapped_electrons": {"of_the_highest_filled_level": "In with 4 O has 18% (and gains 0.61 e), In with 5 O has 14% (and gains 0.48 e)", "closest_of_those_metals": "In–In at 3.20 Å, against 3.71 in the perfect film"}, "H's_wavenumbers_cm⁻¹": [3690, 838, 592], "film's_change": {"furthest_move": "O by 1.97 Å", "move_over_0.5_Å": "4 O", "bonds_broken": "4 In–O and 1 Zn–O", "bonds_made": "3 In–O and 3 Zn–O"}, "atoms_within_3.5_Å_xyz": "H 0.00 0.00 0.00; O 0.84 0.43 -0.19; Zn 1.72 0.64 1.53; O -1.48 1.73 0.99; In 1.69 -0.90 -1.76; O -0.16 -1.77 -2.01; In -0.99 0.22 2.69; In 0.05 -2.53 1.41; In -2.21 1.46 -1.18; O -2.96 -0.42 -0.62; O 1.71 -2.57 -0.02; In -0.04 3.19 0.35; O -0.42 2.75 -1.62; O 1.73 2.74 1.31", "formation_energy_eV": {"r²SCAN": 1.0, "HSE06": 0.77, "DD-PBE0": 0.45, "HISS": 0.54, "HSE06, relaxed": 0.73}, "notes": ["Here, in r²SCAN, the highest filled level lies over the conduction edge or within 0.3 eV of it, so in a larger cell the band may take its electrons.", "The film doesn't go back once this form is undone, but in r²SCAN stays 0.07 eV over where it began, which could hide a gain of its own."]}], "that_level_with_the_lower_of_H⁻_and_a_hydroxyl_beside_two_trapped_electrons_eV": {"r²SCAN": 0.89, "HSE06": 0.75, "DD-PBE0": 0.43, "HISS": 0.47, "HSE06, relaxed": 0.69}, "methods_agree_on_that_one's_sign": true, "note_on_it": "In r²SCAN it rests on a shallow trap, whose electrons the band may take in a larger cell.", "notes": ["The defect was undone at 87 minima of charge +1, and the film gained under 0.05 eV at each."], "run_times": ["rough r²SCAN relaxations of a search, in our DFT code, 180 runs (162 to 163 atoms): 116 to 3,261 s each on 4 vCPUs (AMD EPYC, Intel Xeon).", "r²SCAN single points at the search's sites, with the search for lower states, in our DFT code, 4 runs (163 atoms): 59 to 95 s each on one H200.", "r²SCAN single points at the search's sites, with the search for lower states, in our DFT code (163 atoms): 13 s on one H100.", "r²SCAN relaxation and single point, in our DFT code, 10 runs (163 atoms): 12 to 21 s each on one H200.", "single points in HSE06, DD-PBE0, HISS, with the search for lower states, in our DFT code, 23 runs (162 to 163 atoms): 36 to 64 s each on one H200.", "HSE06 relaxation and single point, in our DFT code, 11 runs (162 to 163 atoms): 20 to 31 s each on one H200.", "r²SCAN relaxation and single point, in our DFT code, 6 runs (162 to 163 atoms): 182 to 348 s each on 8 vCPUs (AMD EPYC, Intel Xeon).", "rough r²SCAN relaxations of a search, in our DFT code (162 atoms): 48 s on 8 vCPUs (AMD EPYC).", "single points in r²SCAN, HSE06, DD-PBE0, HISS, with the search for lower states, in our DFT code (162 atoms): 116 s on one H200.", "single points in HSE06, with the search for lower states, in our DFT code (162 atoms): 39 s on one H200.", "the whole cell's rough r²SCAN force constants, by finite differences, in our DFT code, 20 runs (163 atoms): 112 to 149 s each on one H200.", "r²SCAN saddle search and single point, in our DFT code, 12 runs (163 atoms): 13 to 19 s each on one H200.", "HSE06 saddle search and single point, in our DFT code, 11 runs (163 atoms): 26 to 48 s each on one H200.", "the molecule H₂ in each method, in our DFT code (2 atoms): 73 s on one H200.", "r²SCAN saddle search and single point, in our DFT code, 8 runs (163 atoms): 188 to 213 s each on 8 vCPUs (AMD EPYC).", "single points in HSE06, DD-PBE0, HISS, with the search for lower states, in our DFT code, 9 runs (163 atoms): 41 to 65 s each on one H100.", "HSE06 saddle search and single point, in our DFT code, 8 runs (163 atoms): 29 to 51 s each on one H100.", "the whole cell's rough r²SCAN force constants, by finite differences, in our DFT code, 8 runs (163 atoms): 125 to 159 s each on one H100.", "r²SCAN force constants by finite differences, in our DFT code, 10 runs (163 atoms): 10 to 16 s each on one H200.", "HSE06 relaxation and single point, in our DFT code, 2 runs (163 atoms): 475 to 477 s each on 16 vCPUs (AMD EPYC).", "r²SCAN force constants by finite differences, in our DFT code, 3 runs (163 atoms): 291 to 1,102 s each on 8 vCPUs (AMD EPYC, Intel Xeon).", "single points in HSE06, DD-PBE0, HISS, with the search for lower states, in our DFT code, 2 runs (163 atoms): 834 to 990 s each on 16 vCPUs (AMD EPYC).", "HSE06 relaxation and single point, in our DFT code (163 atoms): 32 s on one H100."]}